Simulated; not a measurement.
{"material": "amorphous Sb₂₅Ge₁₅Te₃₁Se₂₉", "family": "selector and phase-change alloys", "design": {"base": "Sb", "second": "Te", "second_percent": 31, "third": "Se", "third_percent": 29, "fourth": "Ge", "fourth_percent": 15}, "nominal_atomic_percent": {"Ge": 15.0, "Sb": 25.0, "Se": 29.0, "Te": 31.0}, "method": "One cell of this glass, which learned potentials quenched from the melt and DFT then relaxed. One cell's values scatter about the glass's. The melts were cooled under a load, which was chosen to bring six trial glasses near their measured densities. So fast a quench leaves more disorder than a real glass has, and the composition may really crystallise or unmix. VASP then calculated the cells in r²SCAN+rVV10 at one k-point, without spin. A cell counts as relaxed if no force is over 0.15 eV/Å. A learned potential proposes how the ions follow a strain or a field, and directions in which it slides are pinned. That can leave one cell's modulus a fifth too high. The moduli are Voigt's averages, an upper bound. Neighbours are counted within 0.4 Å of the sum of their covalent radii but not across four-membered rings, and their means are over the atoms. The mean bond length averages each kind of bond's median. The formation energy is from the elements' crystals and molecules, whose runs had their own cutoff and k-meshes, with no correction. The electrons' responses are plain r²SCAN's. The spectrum is of independent electrons on a finer mesh, with the empty bands raised by HSE06's shift. Tauc's line is fitted where α is 100,000 to 400,000 per cm. The index is at 1550 nm, from that spectrum alone. The index leaves out the defects' absorption, below the Tauc gap or under 0.25 eV in r²SCAN. A nearly gapless cell's index can be a fifth from the others'.", "check_against_measurements": {"summary": "Against measurements on chalcogenide films and glasses, this method's mean error, and its root-mean-square error in a change, were: density 3% low and 4% (32 cases, and 1 with no value); Young's modulus 14% low and 20% (32 cases); index 7% high and 11% (18 cases); dielectric constant κ 4% high and 24% (8 cases, and 2 with no value); Tauc gap 22% low and 29% (27 cases). Over amorphous materials of all sorts, they were 1% high and 2% for 50 bond lengths, and 1% high and 13% for 53 coordination numbers. Between like materials the Tauc gap did no better than predicting no change. There were too few cases to judge dielectric constant κ. No formation energy or thermal conductivity was compared.", "properties": {"density": {"bar": "met", "least_change_taken_as_resolved": "10%"}, "Young's modulus": {"bar": "missed, with an error in a change of 20%, against a bar of 13% and 44% for predicting no change", "least_change_taken_as_resolved": "22%"}, "refractive index": {"bar": "missed, with an error in a change of 11%, against a bar of 3.5% and 22% for predicting no change", "least_change_taken_as_resolved": "13%"}, "mean bond length": {"bar": "missed, with an error in a change of 2.7% among films, against a bar of 2% and 22% for predicting no change", "least_change_taken_as_resolved": "4%"}, "mean coordination number": {"bar": "missed, with an error in a change of 13% (15% among films), against a bar of 10% and 69% for predicting no change", "least_change_taken_as_resolved": "17%"}}, "failed": {"Tauc gap, between like materials": "an error in a change of 29%, against a bar of 9% and 24% for predicting no change"}}, "atoms_in_the_cell": {"Ge": 15, "Sb": 24, "Se": 28, "Te": 30}, "density_g_per_cm3": 5.28, "youngs_modulus_gpa": 18.921, "mean_coordination": 2.742, "mean_bond_length_angstrom": 2.704, "formation_energy_ev_per_atom": -0.081, "refractive_index": 3.751, "tauc_gap_ev": 0.925, "bulk_modulus_gpa": 16.376, "shear_modulus_gpa": 7.236, "hse06_gap_between_levels_at_gamma_ev": 1.131, "failures": ["It gave no response to a field. The electrons didn't reach self-consistency."], "structure_from_the_learned_potential": {"cubic_cell_side_angstrom": 14.509, "positions_angstrom": {"Ge": [[4.444, 10.153, 10.007], [10.164, 6.451, 13.277], [10.248, 10.123, 7.968], [5.557, 5.803, 13.362], [0.755, 2.106, 12.02], [6.888, 12.546, 9.812], [11.35, 8.024, 1.213], [10.417, 13.941, 7.999], [8.31, 9.735, 2.259], [1.08, 10.332, 11.0], [13.421, 2.766, 2.184], [12.444, 10.345, 11.129], [4.585, 2.044, 12.993], [3.146, 8.713, 14.307], [13.802, 7.662, 1.486]], "Sb": [[1.222, 10.113, 3.57], [9.791, 1.663, 4.315], [7.315, 14.245, 2.063], [2.878, 6.712, 9.955], [13.354, 13.706, 11.18], [1.701, 5.376, 13.694], [6.284, 4.423, 9.666], [1.254, 0.882, 7.401], [7.287, 5.648, 6.207], [3.834, 5.865, 5.94], [11.028, 0.132, 0.924], [10.519, 6.505, 9.794], [12.735, 12.491, 5.136], [8.421, 2.889, 13.166], [6.584, 10.117, 13.665], [14.298, 13.373, 1.433], [11.339, 7.533, 5.902], [5.136, 8.512, 3.303], [10.921, 2.116, 10.963], [3.585, 0.271, 2.44], [11.176, 3.473, 7.256], [4.1, 12.916, 6.757], [3.706, 0.152, 10.375], [0.97, 3.547, 5.674]], "Se": [[2.199, 12.634, 1.995], [9.188, 12.072, 7.076], [10.504, 9.271, 3.04], [13.828, 11.506, 9.539], [10.3, 5.853, 1.09], [8.875, 0.34, 13.92], [3.225, 0.636, 5.723], [10.401, 13.985, 10.396], [9.132, 8.124, 7.279], [12.644, 14.132, 7.26], [10.717, 8.795, 13.568], [9.339, 4.355, 8.939], [2.362, 9.525, 8.985], [2.213, 13.179, 8.768], [12.63, 11.917, 12.952], [4.205, 4.587, 11.432], [10.934, 2.6, 1.726], [12.374, 9.785, 7.011], [11.7, 5.28, 11.874], [4.367, 10.643, 0.462], [5.763, 14.242, 8.287], [4.778, 12.089, 11.318], [4.99, 6.867, 8.565], [13.315, 11.195, 2.421], [12.845, 2.559, 9.4], [8.209, 11.555, 0.709], [7.421, 2.079, 3.383], [1.506, 5.661, 7.17]], "Te": [[13.87, 8.214, 11.142], [6.276, 5.893, 3.578], [5.335, 12.945, 3.725], [7.258, 7.864, 0.72], [3.379, 8.791, 5.474], [9.829, 13.39, 3.44], [13.699, 5.287, 0.423], [2.895, 4.1, 3.769], [5.006, 14.28, 14.505], [1.542, 14.05, 12.405], [0.79, 11.523, 5.964], [8.858, 1.311, 7.157], [9.665, 4.829, 4.957], [13.047, 4.224, 4.426], [13.815, 0.346, 3.797], [7.143, 10.048, 4.532], [9.922, 10.216, 10.535], [5.729, 3.349, 6.989], [4.41, 8.262, 11.933], [14.345, 7.638, 4.014], [0.679, 9.49, 0.142], [7.055, 1.795, 10.965], [12.68, 5.981, 7.919], [6.386, 10.269, 8.382], [12.706, 1.517, 13.147], [2.498, 2.585, 9.268], [7.941, 6.327, 11.879], [2.118, 2.68, 14.388], [6.094, 3.493, 0.261], [3.353, 6.482, 1.217]]}}, "structure_relaxed_by_dft": {"cubic_cell_side_angstrom": 14.676, "positions_angstrom": {"Ge": [[4.712, 10.353, 9.969], [10.631, 6.413, 13.524], [10.521, 10.224, 8.217], [5.55, 5.954, 13.437], [0.762, 2.046, 11.801], [7.032, 12.794, 9.564], [11.538, 7.982, 1.395], [10.636, 14.099, 8.289], [8.358, 9.792, 2.211], [1.311, 10.463, 11.403], [13.307, 2.412, 2.296], [12.802, 10.392, 11.437], [4.673, 2.234, 13.215], [2.901, 9.063, 13.663], [13.985, 7.679, 1.713]], "Sb": [[1.178, 10.348, 3.514], [9.843, 1.503, 4.474], [7.315, 14.391, 2.271], [3.217, 7.063, 10.377], [13.598, 13.794, 11.348], [1.435, 5.544, 13.454], [6.383, 4.687, 9.691], [1.199, 0.983, 7.581], [7.366, 5.855, 6.224], [3.695, 5.783, 5.766], [10.875, 0.088, 0.506], [10.815, 6.475, 10.094], [12.863, 12.5, 5.544], [8.433, 3.105, 13.257], [6.538, 10.362, 13.822], [14.068, 13.509, 1.716], [11.5, 7.592, 6.082], [5.11, 8.557, 3.253], [11.007, 2.085, 11.163], [3.295, 0.21, 2.419], [11.372, 3.492, 7.439], [4.001, 13.22, 6.723], [3.788, 0.084, 10.45], [0.811, 3.508, 5.451]], "Se": [[1.881, 12.84, 1.59], [9.483, 12.205, 7.331], [10.48, 9.207, 3.137], [14.153, 11.558, 9.834], [10.472, 5.825, 1.155], [8.605, 0.438, 14.023], [3.164, 0.881, 5.878], [10.529, 14.11, 10.678], [9.33, 8.303, 7.478], [12.887, 14.235, 7.609], [11.115, 8.755, 13.853], [9.592, 4.369, 9.172], [2.51, 9.755, 9.302], [2.164, 13.427, 8.868], [12.907, 12.043, 13.187], [4.255, 4.764, 11.538], [10.861, 2.359, 1.814], [12.639, 9.86, 7.25], [12.155, 5.239, 12.094], [4.246, 10.655, 0.311], [5.707, 14.542, 8.26], [4.994, 12.278, 11.321], [4.753, 6.757, 8.375], [13.356, 11.283, 2.821], [12.964, 2.525, 9.598], [8.298, 11.7, 0.791], [7.426, 1.991, 3.692], [1.412, 5.46, 7.026]], "Te": [[14.315, 8.29, 11.49], [6.249, 5.92, 3.614], [5.068, 13.051, 3.697], [7.372, 8.02, 0.565], [3.433, 8.743, 5.494], [9.749, 13.464, 3.616], [14.262, 5.236, 0.846], [2.769, 4.107, 3.562], [4.887, 14.642, 0.084], [1.609, 14.19, 12.504], [0.874, 11.773, 6.041], [9.061, 1.304, 7.45], [9.794, 4.941, 5.182], [13.068, 4.356, 4.184], [13.863, 0.322, 4.113], [7.122, 10.09, 4.463], [10.281, 10.258, 10.799], [6.094, 3.441, 7.089], [5.498, 8.388, 11.555], [14.563, 7.883, 4.236], [0.534, 9.56, 0.406], [7.092, 2.091, 11.001], [12.897, 6.027, 8.05], [6.315, 10.652, 8.019], [12.762, 1.408, 13.367], [2.493, 2.639, 9.538], [8.431, 6.247, 12.16], [2.06, 2.85, 14.112], [6.155, 3.751, 0.287], [3.424, 6.713, 0.415]]}}, "run_times": ["melt and quench on a learned NEP in LAMMPS, and an anneal on PET-MAD-S 1.6, 6 runs (97 to 103 atoms): 849 to 1,201 s each on 4 vCPUs (AMD EPYC, Intel Xeon).", "r²SCAN+rVV10 relaxation in VASP, 6 runs (97 to 103 atoms): 478 to 1,505 s each on 16 vCPUs (AMD EPYC, Intel Xeon).", "r²SCAN response to a field in VASP, with no result, 2 runs: 96 to 10,963 s each on 16 vCPUs (AMD EPYC).", "r²SCAN+rVV10 elastic constants in VASP, 6 runs (97 to 103 atoms): 712 to 1,357 s each on 16 vCPUs (AMD EPYC, Intel Xeon).", "HSE06 levels in VASP, 4 runs (97 to 103 atoms): 178 to 321 s each on 16 vCPUs (AMD EPYC, Intel Xeon).", "r²SCAN optical spectrum in VASP, 4 runs (97 to 103 atoms): 450 to 929 s each on 16 vCPUs (AMD EPYC, Intel Xeon).", "r²SCAN response to a field in VASP, 2 runs (103 atoms): 1,842 to 4,218 s each on 16 vCPUs (AMD EPYC, Intel Xeon).", "r²SCAN+rVV10 force constants in VASP, 2 runs (103 atoms): 584 to 951 s each on 16 vCPUs (AMD EPYC, Intel Xeon)."]}